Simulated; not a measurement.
{"formula": "K2CaThSe4", "space_group": "P2/m", "property": "relaxed structure and formation energy", "method": {"name": "r²SCAN+rVV10", "program": "our DFT code"}, "notes": ["A learned potential took the relaxation's first steps, and DFT finished it. No distortion of lower symmetry was looked for, except any that an order of spins or orbitals brings, so the crystal may be unstable against one.", "The values with spin–orbit coupling rest on a further run, with no atom moved. All the others leave it out. In our tests on ThN and ThTe, the coupling raised the formation energy by 0.01 eV per atom in our DFT code, but by 0.06 and 0.03 in VASP.", "The hull is built from a list of measured and predicted phases of these elements, in the same method. Most of those were relaxed by a learned potential and then loosely by DFT, which in a few left the potential's cell as it was.", "In our tests the cohesive energies of Th to Cm missed by up to 1 eV per atom.", "A label such as K1 counts that element's sites, in the structure's order.", "The formation energy is relative to bcc K, fcc Ca, fcc Th and trigonal Se.", "Our list of phases has no other structure of this formula, so none was compared.", "Thorium has no stable isotope, so this crystal is radioactive.", "The gap in r²SCAN+rVV10 is typically 20 to 30% too narrow, by our tests."], "structure": {"cell": {"a": 7.404, "b": 4.333, "c": 7.939, "beta": 108.2}, "sites": [["K", "1a", 0, 0, 0], ["K", "1e", 0.5, 0.5, 0], ["Ca", "1f", 0, 0.5, 0.5], ["Th", "1g", 0.5, 0, 0.5], ["Se", "2m", 0.2453, 0, 0.7101], ["Se", "2n", 0.2681, 0.5, 0.2871]], "relaxed_in": "r²SCAN+rVV10", "before_relaxation": {"source": "a calculated one from the Alexandria database", "space_group": "P2/m", "cell": {"a": 7.481, "b": 4.373, "c": 8.066, "beta": 108.08}, "sites": [["K", "1a", 0, 0, 0], ["K", "1e", 0.5, 0.5, 0], ["Ca", "1f", 0, 0.5, 0.5], ["Th", "1g", 0.5, 0, 0.5], ["Se", "2m", 0.2455, 0, 0.7069], ["Se", "2n", 0.2713, 0.5, 0.2907]]}}, "values": {"formation_energy_eV_per_atom": -1.965, "energy_above_hull_meV_per_atom": 8, "cohesive_energy_eV_per_atom": 4.62, "band_gap_eV": 2.38, "gap_is_direct": true, "least_direct_gap_eV": 2.38, "density_g_per_cm3": 4.57, "volume_Å3_per_atom": 30.24, "magnetic_order": "none", "formation_energy_with_spin_orbit_eV_per_atom": -1.965, "band_gap_with_spin_orbit_eV": 2.28, "least_direct_gap_with_spin_orbit_eV": 2.28, "dimensions_of_bonding": 3, "is_polar": false, "nearest_neighbours_Å": {"Th–Se": 2.88, "Ca–Se": 2.98, "K–Se": 3.25}, "neighbours": {"K1": "6 Se (4 at 3.32 and 2 at 3.35 Å) [KSe₆ octahedron, angles 82 to 98°]", "K2": "6 Se (2 at 3.25 and 4 at 3.29 Å) [KSe₆ octahedron, angles 80 to 100°]", "Ca": "6 Se at 2.98 Å [CaSe₆ octahedron, angles 85 to 95°]", "Th": "6 Se (2 at 2.88 and 4 at 2.95 Å) [ThSe₆ octahedron, angles 85 to 95°]", "Se1": "1 Th at 2.88 Å, 2 Ca at 2.98 Å and 3 K (2 at 3.29 and 1 at 3.35 Å)", "Se2": "2 Th at 2.95 Å, 1 Ca at 2.98 Å and 3 K (1 at 3.25 and 2 at 3.32 Å)"}, "lowest_mixture_of_other_formulas": [{"formula": "K2ThSe3", "space_group": "C2/m", "share_of_atoms": 0.75, "formation_energy_eV_per_atom": -1.852, "structure_is_from": "Alexandria"}, {"formula": "CaSe", "space_group": "Fm-3m", "share_of_atoms": 0.25, "formation_energy_eV_per_atom": -2.337, "structure_is_from": "the Materials Project"}], "energy_above_that_mixture_meV_per_atom": 8}, "notes_on_the_results": {"notes": ["Through its 6 Se, Ca shares edges with 2 Ca and 4 Th. Through its 6 Se, Th shares edges with 4 Ca and 2 Th. That count leaves out K.", "No moments survive from a start with parallel spins.", "The band gap is direct, at Γ."], "on_the_method": {"known_error": "On compounds with a large volume per atom in our tests, it missed measured formation enthalpies by 0.06 eV per atom and volumes by 1.7% on average. Its competing phases and elements may have used any of our builds. Put on one zero, their energies agreed within 0.13 meV per atom in nine of ten, but about one magnetic run in fifty ended in another state."}}, "run_times": {"relaxation_and_ground_state": ["The learned potential PET-MAD, first guess at the structure, which DFT may not use (8 atoms): 12 s on 4 vCPUs (Intel Xeon).", "Our DFT code, r²SCAN+rVV10 single point, 3 runs (8 atoms): from 9 s (36 k-points, spin-polarised) to 17 s (168 k-points) on 4 vCPUs, summing to 37 s.", "Our DFT code, r²SCAN+rVV10 relaxation (8 atoms, 36 k-points, 5 steps): 10 s on 4 vCPUs (AMD EPYC).", "Our DFT code, r²SCAN+rVV10 single point with band energies (8 atoms, 36 k-points, bands at 108 k-points): 9 s on 16 vCPUs (AMD EPYC).", "Our DFT code, r²SCAN+rVV10 single point with band energies, 2 runs (8 atoms, 36 k-points): 6 s (bands at 10 k-points) and 7 s (bands at 31 k-points) on 4 vCPUs (AMD EPYC).", "Our DFT code, r²SCAN+rVV10+SOC single point with band energies (8 atoms, 32 k-points, bands at 11 k-points): 13 s on 16 vCPUs (Intel Xeon).", "Together these used 11 vCPU-minutes."]}}